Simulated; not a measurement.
{"formula": "Cs2Pd(NO2)2Cl2", "space_group": "P-1", "property": "relaxed structure and formation energy", "method": {"name": "r²SCAN", "program": "dft", "known_error": "On oxides and halides in our tests, it missed measured formation enthalpies by 0.07 eV per atom and volumes by 1% on average. Its competing phases and elements may have used any of our builds. Put on one zero, their energies agreed within 0.13 meV per atom in nine of ten, but about one magnetic run in fifty ended in another state."}, "notes": ["The hull is built from a list of measured and predicted phases of these elements, in the same method. Most of those were relaxed by a learned potential and then loosely by DFT, which in a few left the potential's cell as it was.", "In our tests the cohesive energies of 22 transition metals missed by 0.4 eV per atom on average, and a compound carries its elements' errors in proportion.", "A label such as O1 counts that element's sites, in the structure's order.", "Our list of phases has no other structure of this formula, so none was compared.", "In our tests on compounds of Rh, Ir, Pd, Pt or Au with oxygen or a halogen, the gap in r²SCAN was typically 30 to 50% narrower than HSE06's, which may itself be too wide."], "structure": {"cell": {"a": 6.081, "b": 6.786, "c": 7.86, "alpha": 57.7, "beta": 78.53, "gamma": 83.01}, "sites": [["Cs", "2i", 0.2733, 0.3606, 0.3049], ["Pd", "1a", 0, 0, 0], ["N", "2i", 0.2355, 0.2444, 0.8668], ["Cl", "2i", 0.1676, 0.8455, 0.7991], ["O", "2i", 0.2386, 0.4041, 0.6865], ["O", "2i", 0.3734, 0.2352, 0.966]], "relaxed_in": "r²SCAN", "before_relaxation": {"source": "a calculated one from the Open Quantum Materials Database", "space_group": "P-1", "cell": {"a": 5.655, "b": 6.987, "c": 7.824, "alpha": 64.98, "beta": 74.53, "gamma": 84.36}, "sites": [["Cs", "2i", 0.2749, 0.3344, 0.322], ["Pd", "1a", 0, 0, 0], ["N", "2i", 0.2188, 0.2603, 0.8595], ["Cl", "2i", 0.1773, 0.8907, 0.7495], ["O", "2i", 0.1947, 0.398, 0.6982], ["O", "2i", 0.3783, 0.2811, 0.9342]]}}, "values": {"formation_energy_eV_per_atom": -1.037, "energy_above_hull_meV_per_atom": 55, "cohesive_energy_eV_per_atom": 3.67, "band_gap_eV": 2.75, "gap_is_direct": false, "least_direct_gap_eV": 2.81, "density_g_per_cm3": 3.31, "volume_Å3_per_atom": 24.42, "magnetic_order": "none", "dimensions_of_bonding": 3, "is_polar": false, "nearest_neighbours_Å": {"N–O": 1.23, "Pd–N": 2.01, "Pd–Cl": 2.35, "Cs–O": 3.13}, "neighbours": {"Cs": "5 O at 3.13 to 3.57 Å and 4 Cl at 3.57 to 3.68 Å", "Pd": "2 N at 2.01 Å (180° apart) and 2 Cl at 2.35 Å [PdN₂Cl₂ square]", "N": "2 O at 1.23 and 1.24 Å (121° apart) and 1 Pd at 2.01 Å", "Cl": "1 Pd at 2.35 Å and 4 Cs at 3.57 to 3.68 Å", "O1": "1 N at 1.24 Å and 3 Cs (1 at 3.13, 1 at 3.33 and 1 at 3.57 Å)", "O2": "1 N at 1.23 Å and 2 Cs at 3.14 and 3.17 Å"}, "shortest_distances_of_other_pairs_Å": {"Cs–N": 3.79}, "lowest_mixture_of_other_formulas": [{"formula": "CsNO3", "space_group": "P3_1", "share_of_atoms": 0.519, "formation_energy_eV_per_atom": -1.072}, {"formula": "Cs2PdCl5", "space_group": "P4/mmm", "share_of_atoms": 0.208, "formation_energy_eV_per_atom": -1.553, "structure_is_from": "Alexandria"}, {"formula": "PdO", "space_group": "P4_2/mmc", "share_of_atoms": 0.104, "formation_energy_eV_per_atom": -0.586, "structure_is_from": "the Materials Project"}, {"formula": "Cs2PdCl4", "space_group": "P4/mmm", "share_of_atoms": 0.091, "formation_energy_eV_per_atom": -1.653, "structure_is_from": "the Materials Project"}, {"formula": "N2", "space_group": "Pa-3", "share_of_atoms": 0.078, "formation_energy_eV_per_atom": -0.016, "structure_is_from": "the Materials Project"}], "energy_above_that_mixture_meV_per_atom": 55}, "notes_on_the_results": {"notes": ["DFT reaches this structure both by itself and after a learned potential has taken the relaxation's first steps. No distortion of lower symmetry was looked for, except any that an order of spins or orbitals brings, so the crystal may be unstable against one.", "The formation energy is relative to bcc Cs, fcc Pd (ferromagnetic in r²SCAN, unlike the real metal; the moments lower that metal by about 10 meV per Pd atom), N₂ molecules, Cl₂ molecules and O₂ molecules.", "No moments survive from a start with parallel spins.", "The band gap is indirect, from a point near k = (0.33, 0.5, 0.53) to Γ. The least direct gap lies at Γ. Here k is in the reciprocal axes of the conventional cell."]}, "run_times": {"relaxation_and_ground_state": ["The learned potential PET-MAD, first guess at the structure, which DFT may not use (11 atoms): 13 s on 4 vCPUs (AMD EPYC).", "r²SCAN single point, 2 runs (11 atoms, 36 k-points, spin-polarised): 20 s each on 4 vCPUs (Intel Xeon).", "r²SCAN single point (11 atoms, 150 k-points): 14 s on 16 vCPUs (Intel Xeon).", "r²SCAN relaxation, 3 runs (11 atoms, 36 k-points): from 5 s (2 steps) to 16 s (7 steps) on 16 vCPUs (Intel Xeon), summing to 29 s.", "r²SCAN single point with band energies (11 atoms, 36 k-points, bands at 155 k-points): 8 s on 16 vCPUs (Intel Xeon).", "r²SCAN single point with band energies (11 atoms, 36 k-points, bands at 22 k-points): 24 s on 4 vCPUs (Intel Xeon).", "Together these used 19 vCPU-minutes."]}}